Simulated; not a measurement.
{"formula": "CaNi2Al10", "space_group": "Cmcm", "property": "orbital make-up of the electronic states", "method": {"name": "r²SCAN, with Löwdin's projections of the states", "program": "our DFT code", "known_error": "In our tests on 61 crystals, our DFT code and VASP agreed within 0.05 eV on a centre and 1 point on a share nine times in ten, but another choice of orbitals often changes a share by 10 to 60% of itself, and typically moves a centre by 0.1 eV, or by 0.3 for an early metal's d and 0.7 for a metal's p."}, "notes": ["Our DFT code projects the states on free atoms' orbitals, made orthogonal by Löwdin's method, and our own script averages over energy, so counts and shares are approximate.", "A shell's centre is the mean energy of the middle 80% of its filled states, over all its element's atoms, and its marks are the means around their 10% and 90% points. Its count includes its share of the bonds, so a formally empty shell has one too.", "Energies are from the Fermi level, and states are counted down to −12 eV, or −17 for Al 3p. A shell may have gaps between its marks, so its centre is a mean and needn't be a level. Weight in a distant band can pull a mark far out, and the centre too.", "Densities of states are of both spins, and are converged to about 5%, except beside narrow peaks and in dips. Those at the Fermi level are averaged over about 0.1 eV, so beside a steep edge they take in its tail.", "The rest of the states lies in shells that aren't named, such as most elements' outer s, or in no orbital, as between the atoms. Most metals' empty p shells aren't projected on, so their neighbours' counts and shares take in part of that weight.", "The empty d shell of Ca is projected on for the shares, and not for the counts.", "The d shell of Ca is wide enough to take in part of the neighbours' states, so its weight at the Fermi level can be too high."], "structure": {"cell": {"a": 8.924, "b": 10.132, "c": 9.009}, "sites": [["Ca", "4c", 0, 0.1219, 0.25], ["Ni", "8d", 0.25, 0.25, 0], ["Al", "8e", 0.2243, 0, 0], ["Al", "8f", 0, 0.1614, 0.5996], ["Al", "8f", 0, 0.3811, 0.0583], ["Al", "8g", 0.1466, 0.6217, 0.25], ["Al", "8g", 0.2332, 0.3628, 0.25]], "relaxed_in": "r²SCAN", "starting_structure": "a calculated one from the Alexandria database"}, "values": {"filled_shells": {"Ni 3d": {"electrons_per_atom": 8.9, "centre_eV": -2.85, "lower_mark_eV": -4.2, "upper_mark_eV": -1.7}, "Al 3p": {"electrons_per_atom": 2.3, "centre_eV": -4.43, "lower_mark_eV": -8.8, "upper_mark_eV": -1.2}}, "states_at_the_fermi_level_per_eV_per_atom": 0.4, "mean_states_per_eV_per_atom_in_ranges_from_the_fermi_level": {"−1.5 to 0 eV": 0.27, "−0.3 to 0 eV": 0.35, "0 to 0.3 eV": 0.41, "0 to 1.5 eV": 0.45}, "shares_at_the_fermi_level_percent": {"Al 3p": 43, "Ni 3d": 17, "Ca 3d": 6, "the rest": 34}, "states_at_the_fermi_level_per_eV_per_atom_of_its_element": {"Ca 3d": 0.33, "Ni 3d": 0.43, "Al 3p": 0.22}}, "ground_state": {"method": "r²SCAN", "program": "our DFT code", "energy_above_hull_meV_per_atom": 32, "magnetic_order": "none"}, "notes_on_the_results": {"notes": ["Within 1.5 eV of the Fermi level the density of states, per eV and atom and averaged over about 0.1 eV, is highest (0.48) at +0.35 eV. Within 1.5 eV of the Fermi level it is lowest (0.18) at −0.55 eV."]}, "run_times": {"this_property": ["Our DFT code, r²SCAN single point with density of states, 2 runs (26 atoms, 144 k-points, 800-point k-mesh for the density of states): 45 to 58 s each on 16 vCPUs (AMD EPYC).", "Of these, the runs added for the analysis of the shells (methods run: r²SCAN) used 15 vCPU-minutes.", "Of these, the runs added for the analysis of the Fermi level (methods run: r²SCAN) used 12 vCPU-minutes.", "A calculation may also rest on runs that weren't added for it."]}}